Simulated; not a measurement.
{"material": "AgCd", "structure_type": "space group Pm-3m", "space_group": "Pm-3m (221)", "method": "Plane-wave PAW DFT, on a perfect, fully ordered crystal. r²SCAN, PBEsol and RPBE each relaxed it at 0 K within its space group, and searched its primitive cell for a lower electronic or magnetic state. Each keeps its own lattice. The main method is r²SCAN, whose lattice and moments any further method takes, with no such search. Spin–orbit coupling is left out unless it's named. The linearised Boltzmann equation was solved with harmonic phonons and their couplings from density-functional perturbation theory. It leaves out thermal expansion, anharmonicity, defects, and scattering by other electrons or by spins. A mean resistivity is that of the mean conductivity. A mean free path is the Fermi surface's ρλ over the resistivity, unless it's weighted by the current.", "lab_check": "This method missed its lab check. At room temperature the main method differed from the measured phonon-limited resistivities of 10 compounds by a factor of 1.6 on average (7 too low). Studies of one compound can differ by 70%. It differed from 16 less certain values, most of which include defects' resistance, by a factor of 1.9 on average (15 too low).", "conventional_cell_by_method": {"r²SCAN": {"a_A": 3.3454}, "PBEsol": {"a_A": 3.3086}, "RPBE": {"a_A": 3.4396}}, "primitive_cell_in_r²SCAN": {"vectors_A": [[3.3454, 0.0, 0.0], [0.0, 3.3454, 0.0], [0.0, 0.0, 3.3454]], "fractional_sites": [["Ag", 0.0, 0.0, 0.0], ["Cd", 0.5, 0.5, 0.5]]}, "doubts": ["Some of these results are doubtful; see the notes after them."], "no_result_at_295_K": {"r²SCAN": "Its harmonic phonons have imaginary modes, of up to 1.6i meV, beside which the resistivity has no converged value. With any such modes left out, the bulk's mean came to 6.08 µΩ cm at 295 K, which may be far off.", "PBEsol": "Its harmonic phonons have imaginary modes, of up to 2.1i meV, beside which the resistivity has no converged value. With any such modes left out, the bulk's mean came to 5.64 µΩ cm at 295 K, which may be far off.", "RPBE": "Its harmonic phonons have imaginary modes, of up to 2.2i meV, beside which the resistivity has no converged value. With any such modes left out, the bulk's mean came to 7.78 µΩ cm at 295 K, which may be far off.", "r²SCAN with spin–orbit coupling": "Its harmonic phonons have imaginary modes, of up to 1.6i meV, beside which the resistivity has no converged value. With any such modes left out, the bulk's mean came to 6.22 µΩ cm at 295 K, which may be far off."}, "no_result_at_373_K": {"r²SCAN": "Its harmonic phonons have imaginary modes, of up to 1.6i meV, beside which the resistivity has no converged value. With any such modes left out, the bulk's mean came to 7.71 µΩ cm at 373 K, which may be far off.", "PBEsol": "Its harmonic phonons have imaginary modes, of up to 2.1i meV, beside which the resistivity has no converged value. With any such modes left out, the bulk's mean came to 7.16 µΩ cm at 373 K, which may be far off.", "RPBE": "Its harmonic phonons have imaginary modes, of up to 2.2i meV, beside which the resistivity has no converged value. With any such modes left out, the bulk's mean came to 9.85 µΩ cm at 373 K, which may be far off.", "r²SCAN with spin–orbit coupling": "Its harmonic phonons have imaginary modes, of up to 1.6i meV, beside which the resistivity has no converged value. With any such modes left out, the bulk's mean came to 7.9 µΩ cm at 373 K, which may be far off."}, "no_result_at_673_K": {"r²SCAN": "Its harmonic phonons have imaginary modes, of up to 1.6i meV, beside which the resistivity has no converged value. With any such modes left out, the bulk's mean came to 13.9 µΩ cm at 673 K, which may be far off.", "PBEsol": "Its harmonic phonons have imaginary modes, of up to 2.1i meV, beside which the resistivity has no converged value. With any such modes left out, the bulk's mean came to 12.9 µΩ cm at 673 K, which may be far off.", "RPBE": "Its harmonic phonons have imaginary modes, of up to 2.2i meV, beside which the resistivity has no converged value. With any such modes left out, the bulk's mean came to 17.6 µΩ cm at 673 K, which may be far off.", "r²SCAN with spin–orbit coupling": "Its harmonic phonons have imaginary modes, of up to 1.6i meV, beside which the resistivity has no converged value. With any such modes left out, the bulk's mean came to 14.2 µΩ cm at 673 K, which may be far off."}, "notes_on_the_results": {"doubts": ["Its lattice has imaginary harmonic phonons at 295 K in r²SCAN, PBEsol, RPBE and r²SCAN with spin–orbit coupling, of up to 2.2i meV. Whether the real crystal keeps this structure wasn't calculated."]}, "run_times": ["r²SCAN relaxation of the crystal, with a search for lower electronic states, in the DFT code (2 atoms): 18 s on 32 vCPUs (Intel Xeon).", "PBEsol relaxation of the crystal, with a search for lower electronic states, in the DFT code (2 atoms): 11 s on 32 vCPUs (AMD EPYC).", "RPBE relaxation of the crystal, with a search for lower electronic states, in the DFT code (2 atoms): 13 s on 32 vCPUs (AMD EPYC 9755).", "r²SCAN phonons and phonon-limited resistivity, in the DFT code, 3 runs (2 atoms): 88 to 784 s each on 32 vCPUs (Intel Xeon).", "PBEsol phonons and phonon-limited resistivity, in the DFT code, 2 runs (2 atoms): 64 to 186 s each on 32 vCPUs (AMD EPYC, Intel Xeon).", "RPBE phonons and phonon-limited resistivity, in the DFT code, 2 runs (2 atoms): 77 to 183 s each on 32 vCPUs (Intel Xeon).", "r²SCAN with spin–orbit coupling phonons and phonon-limited resistivity, in the DFT code, 2 runs (2 atoms): 464 to 643 s each on 32 vCPUs (AMD EPYC 9755, Intel Xeon)."]}